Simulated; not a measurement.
{"formula": "In2S3", "space_group": "C2/m", "property": "band gap", "method": {"name": "HSE06, without phonons or spin–orbit coupling, but for the values that name the coupling", "program": "dft", "known_error": "In our tests on 150 semiconductors to which it gave 1 to 4 eV, HSE06 missed the measured gap by 0.3 eV on average, and was up to about 1 eV too narrow in ionic ones."}, "notes": ["HSE06's band edges were sought on its k-mesh, at points where the ground state's bands lie at or near their edges, and where its own levels pointed to a narrower gap. So a place that symmetry doesn't fix is usually taken from those bands, and is only rough.", "Coordinates of k are in the reciprocal axes of the conventional cell."], "values": {"band_gap_eV": 1.43, "gap_type": "indirect, but nearly direct", "valence_top_at": "near k = (0, 0.2, 0)", "conduction_bottom_at": "Γ", "least_direct_gap_eV": 1.45, "least_direct_gap_at": "Γ", "band_gap_with_spin_orbit_eV": 1.44}, "measured": ["Measured on In2S3 (β, I41/amd): band gap 2.1 eV (indirect).", "Measured on In2S3 (β, I41/amd): band gap 2.0 eV.", "Measured on In2S3 (β, I41/amd): smallest direct gap 2.0 eV (300 K, optical).", "Measured on In2S3 (β, I41/amd): smallest direct gap 2.03 eV (300 K, optical).", "Measured on In2S3 (β, tetragonal, spinel type, I41/amd): smallest direct gap 2.03 eV."], "structure": {"cell": {"a": 16.496, "b": 3.947, "c": 7.531, "beta": 102.71}, "sites": [["In", "4i", 0.0883, 0, 0.3036], ["In", "4i", 0.3369, 0, 0.1858], ["S", "4i", 0.1713, 0, 0.0598], ["S", "4i", 0.1825, 0, 0.6063], ["S", "4i", 0.4989, 0, 0.2462]], "relaxed_in": "r²SCAN", "starting_structure": "a calculated one from the Open Quantum Materials Database"}, "ground_state": {"method": "r²SCAN", "program": "dft", "energy_above_hull_meV_per_atom": 30, "band_gap_eV": 0.92, "magnetic_order": "none"}, "notes_on_the_results": {"notes": ["The gap with spin–orbit coupling is HSE06's, plus the 0.01 eV that the coupling adds to the gap in r²SCAN on this structure.", "The remaining notes are on the crystal's structure and ground state.", "The crystal lies 30 meV per atom above another structure of this formula, a measured one (COD 4000813) in space group I4_1/amd."]}, "run_times": {"this_property": ["HSE06 single point with band energies (10 atoms, 80 k-points, bands at 4 k-points): 37 s on 16 vCPUs (Intel Xeon).", "r²SCAN+SOC single point with band energies (10 atoms, 80 k-points, with a search for the band edges over many further k-points): 20 s on 16 vCPUs (AMD EPYC).", "Together these used 15 vCPU-minutes.", "Of these, the runs added for a study of the band edges with spin–orbit coupling (methods run: r²SCAN+SOC) used 5.3 vCPU-minutes.", "A calculation may also rest on runs that weren't added for it."]}}